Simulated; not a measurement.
{"formula": "BaRhF6", "space_group": "R-3m", "property": "band gap", "method": {"name": "HSE06, without phonons or spin–orbit coupling", "program": "dft", "known_error": "In our one test on a magnet of a 4d or 5d metal HSE06's gap was about 2 eV wider than the measured one, and in 44 magnetic insulators of 3d metals it missed by 0.7 eV on average."}, "notes": ["The least direct gap is taken within one spin.", "HSE06's band edges were sought on its k-mesh, at points where the ground state's bands lie at or near their edges, and where its own levels pointed to a narrower gap. So a place that symmetry doesn't fix is usually taken from those bands, and is only rough.", "An atomic sphere holds only a third to three quarters of a 4d or 5d ion's spin.", "Coordinates of k are in the reciprocal axes of the conventional cell.", "The remaining notes are on the crystal's structure and ground state.", "r²SCAN can choose the wrong magnetic order, or give one to a crystal that really has none."], "caution": "The crystal's structure or ground state is in some doubt; see the notes after the results.", "values": {"band_gap_eV": 2.24, "gap_type": "indirect, but nearly direct", "valence_top_at": "zone-boundary point k = (0.5, 0, 0.5)", "conduction_bottom_at": "near k = (0.4, 0.4, 0)", "least_direct_gap_eV": 2.25, "least_direct_gap_at": "zone-boundary point k = (0.5, 0, 0.5)", "sizes_of_the_largest_moments_within_atomic_spheres_μB": {"Rh": 0.62}}, "structure": {"cell": {"a": 7.475, "c": 7.197}, "sites": [["Ba", "3a", 0, 0, 0], ["Rh", "3b", 0, 0, 0.5], ["F", "18h", 0.1174, 0.8826, 0.6624]], "relaxed_in": "r²SCAN", "starting_structure": "a calculated one from the Materials Project"}, "ground_state": {"method": "r²SCAN", "program": "dft", "energy_above_hull_meV_per_atom": 5, "band_gap_eV": 0.39, "magnetic_order": "ferromagnetic", "kind_of_order_is_decided_in_this_method": false}, "notes_on_the_results": {"notes": ["Both edges belong to the minority spin.", "The remaining notes are on the crystal's structure and ground state.", "The crystal lies 5 meV per atom above another structure of this formula, one built by analogy with a form of BaIrF₆, in space group R-3.", "The magnetic order is undecided, since the lowest states are too close to rank with confidence.", "A distortion to a lower symmetry strains the crystal by up to 1.6% and shifts atoms by up to 0.02 Å, which is averaged out in the structure that is given.", "The ground state leaves out spin–orbit coupling, which is strong on Rh, and can change or remove the moments, and with them the order and any gap."]}, "run_times": {"this_property": ["HSE06 single point with band energies (8 atoms, 75 k-points, bands at 3 k-points, spin-polarised): 54 s on 16 vCPUs (AMD EPYC)."]}}